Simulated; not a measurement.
{"formula": "ScB2C2", "space_group": "Pbam", "property": "optical response and colour of a metal", "method": {"name": "r²SCAN", "program": "dft", "known_error": "In our tests on 21 metals, its reflectance near 633 nm missed the measured one by 4 percentage points in the median, but by 19 to 28 in copper, TiN and AuAl₂, and in an earlier test by 38 in VN."}, "notes": ["The spectrum is that of independent particles, without local fields or spin–orbit coupling. The free electrons' damping isn't calculated, but taken as 0.1 eV. The transitions between bands are smeared by 0.1 eV, and their lifetimes, which would smooth peaks and dips, are left out.", "A reflectance is a flat surface's at normal incidence, and the colour is that of its mirror reflection in daylight. They and ε are means over polarisations. The film is free-standing and has that mean ε, and the sunlight is AM1.5G. The sphere is far smaller than the wavelength, and a value for a range is a mean over photon energy. The dip is the lowest clear local minimum from 390 to 750 nm, and its place is only rough.", "The lowest plasmon is taken as the first energy at which ε₁ rises through zero with an ε₂ under 2, or under 5 if that zero is sharp. The strongest peak of energy loss can lie far higher. Over 8 eV ε₁ often grazes zero, so the plasmon can be many eV wide, and another zero could have counted. Its energy hasn't been tested against measurement."], "values": {"unscreened_plasma_energy_of_free_electrons_eV": 4.43, "least_unscreened_plasma_energy_over_polarisations_eV": 3.74, "polarisation_of_plasmon_and_onset": "along c", "lowest_plasmon_eV": 18.28, "interband_onset_eV": null, "reflectance_percent": {"450 nm": 25, "550 nm": 25, "633 nm": 33, "650 nm": 35}, "permittivity_at_633_nm": {"ε1": 2.3, "ε2": 6.1}, "dip_in_reflectance": {"wavelength_nm": 510, "reflectance_percent": 23}, "interband_ε2": {"0.5 eV": 11, "0.75 eV": 6.8, "1 eV": 5.5, "1.25 eV": 4.2, "1.5 eV": 4.9, "2 eV": 5.7, "3 eV": 5.4, "5 eV": 5.9}, "colour_CIELAB": {"L*": 59, "a*": 8, "b*": 3, "C*": 8}, "sunlight_absorbed_by_an_opaque_piece_percent": 57, "daylight_through_a_10_nm_film_percent": 58, "width_of_hyperbolic_range_eV": 0.0, "absorption_of_a_small_sphere_in_water_um2_per_um3": {"400 to 700 nm": 19, "700 to 1350 nm": 14}, "mean_interband_ε2_from_800_to_2500_nm": 5.9}, "structure": {"cell": {"a": 5.267, "b": 10.172, "c": 3.444}, "sites": [["Sc", "4g", 0.1385, 0.1483, 0], ["B", "4h", 0.013, 0.6888, 0.5], ["B", "4h", 0.1439, 0.9646, 0.5], ["C", "4h", 0.1073, 0.5447, 0.5], ["C", "4h", 0.2026, 0.8092, 0.5]], "relaxed_in": "r²SCAN", "starting_structure": "a calculated one from the Materials Project"}, "ground_state": {"method": "r²SCAN", "program": "dft", "energy_above_hull_meV_per_atom": 4, "magnetic_order": "none"}, "notes_on_the_results": {"notes": ["The free electrons' plasma energy is 4.43 eV (3.7 along a, 3.7 along b and 5.5 along c). The plasmon is given for light polarised along c, where the crystal conducts best. That polarisation's ε₁ first rises through zero at 2.17 eV, but with an ε₂ of 3.2 that is too damped to count as a plasmon. With such a loss a zero counts only if its width is under a fifth of its energy, and this one's is 1.17 eV. The lowest zero that is sharp, or has little loss, is the plasmon at 18.28 eV.", "Up to 8 eV, the mean ε₂ of the transitions between bands has local peaks of 6.1 at 1.8 eV and 7.3 at 6.6 eV. For light polarised along c, the ε₂ of the transitions between bands is already over 1 at 0.3 eV, the lowest energy that is looked at, so no onset is given. A clear window, in which it stays under 1 just above the plasmon, is looked for only where the plasmon lies under 5 eV.", "At 633 nm, by axis, ε is 3.5 + 8.5i along a, 4.6 + 6.4i along b and −1.3 + 3.3i along c. Depending on the polarisation, it reflects 34% along a, 28% along b and 37% along c, a contrast of 9 points.", "Between 0.5 and 5 eV, a small sphere of it in water absorbs with its most prominent peak at 1.84 eV, where its cross-section for each volume is 26 μm² per μm³ and ε is −2.6 + 3.5i for the polarisation that absorbs most. By 5 eV that cross-section has risen further, to 38. The sphere's plasmon needs ε₁ near −3.5 and a small ε₂.", "From 1.16 eV to 2.16 eV, ε₁ is negative for one polarisation and positive for another, and that is the widest of several such stretches. But to count as hyperbolic it has to be larger in size than ε₂ in both, and no such range is 0.05 eV wide. Within that stretch it comes nearest at 1.40 eV, where ε is 5.4 + 5.7i along a, 1.2 + 5.7i along b and −9.3 + 3.8i along c."]}, "run_times": {"this_property": ["r²SCAN single point with independent-particle optics (20 atoms, 324 k-points, 85 empty bands): 12 min on 16 vCPUs (Intel Xeon)."]}}